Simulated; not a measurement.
{"formula": "MnCr2S4", "space_group": "Fd-3m", "property": "relaxed structure and ground state", "method": {"name": "revPBE", "program": "dft", "in_general": "The crystal is relaxed with density functional theory in a plane-wave PAW code, using revPBE, a GGA functional, with spin. DFT starts from a learned potential's guess (PET-MAD or PET-OMat) where that lies near the starting structure, and from the starting structure too where the guess goes far. A few collinear magnetic orders are tried wherever a moment survives, and the relaxation keeps the starting symmetry unless such an order lowers it. All this is at 0 K, for perfectly ordered crystals, without zero-point energy, spin–orbit coupling, a Hubbard U or long-range dispersion forces."}, "caution": "Some of these results are doubtful; see the notes after them.", "values": {"volume_Å3_per_atom": 18.75, "density_g_per_cm3": 3.63, "formation_energy_eV_per_atom": -0.703, "band_gap_eV": 0.84, "least_direct_gap_eV": 0.87, "magnetic_order": "ferrimagnetic", "net_spin_moment_μB_per_formula_unit": 6.0, "largest_atomic_spin_moment_μB": 4.02}, "structure": {"origin_choice": 2, "cell": {"a": 10.164}, "sites": [["Mn", "8a", 0.125, 0.125, 0.125], ["Cr", "16d", 0.5, 0.5, 0.5], ["S", "32e", 0.2612, 0.2612, 0.2612]], "relaxed_in": "revPBE", "starting_structure": "a measured one from the Crystallography Open Database", "before_relaxation": {"space_group": "Fd-3m", "origin_choice": 2, "cell": {"a": 10.11}, "sites": [["Mn", "8a", 0.125, 0.125, 0.125], ["Cr", "16d", 0.5, 0.5, 0.5], ["S", "32e", 0.2613, 0.2613, 0.2613]]}}, "measured": ["Measured at an unlisted temperature: a = 10.110 Å (Raccah et al., Journal of Applied Physics, 1966; COD 9012044). The relaxed volume is 1.6% larger. In the measured cell, the relaxed fractional coordinates put every atom within 0.01 Å of its measured place."], "notes_on_the_results": {"notes": ["Relaxed MnCr₂S₄: space group Fd-3m, 14 atoms in the primitive cell, 18.75 Å³ per atom, 3.63 g/cm³", "Neighbours: Mn has 4 S at 2.40 Å [MnS₄ tetrahedron]. Cr has 6 S at 2.43 Å [CrS₆ octahedron, angles 85 to 95°]. S has 1 Mn at 2.40 Å and 3 Cr at 2.43 Å. The shortest Cr–Cr distance is 3.59 Å.", "Formation energy: −0.703 eV per atom, from α-Mn (space group I-43m, taken as ferrimagnetic, unlike the real metal), antiferromagnetic bcc Cr (space group Im-3m) and orthorhombic S₈ (space group Fddd).", "Magnetism: ferrimagnetic, with a net moment of 6.00 μB per formula unit (μ₀M = 0.533 T). Spins are parallel out to 3.59 Å, and opposed in half of the Cr–Mn pairs at 4.21 Å and in all of the Mn–Mn pairs at 4.40 Å. The moments within atomic spheres, whose radii are about 0.4 of each atom's shortest bond and so grow with it, are Mn 4.02 and −3.93; Cr 2.74; S −0.06 μB.", "This is the lowest state found from eight collinear starts. On the structure relaxed from parallel spins, rougher runs with fewer k-points give the states these energies in meV per Mn or Cr atom, by the share of pairs that are opposed: this order (none of Cr–Cr at 3.61 Å and half of Cr–Mn at 4.23 Å), −16.3; Cr opposed to Mn (none of Cr–Cr at 3.61 Å and all of Cr–Mn at 4.23 Å), −12.5; half of Cr–Cr at 3.61 Å and half of Cr–Mn at 4.23 Å, −2.5; parallel, 0. With each relaxed and with the full k-points, this state lies 18.9 meV per Mn or Cr atom below parallel spins. The list leaves out further states, from +2.2 up.", "This order shifts atoms by up to 0.01 Å, which is averaged out in the structure above.", "Band gap (revPBE): 0.84 eV, indirect, from W to X. Both edges belong to the majority spin. The least direct gap within one spin is 0.87 eV, at X."]}, "run_times": {"this_calculation": ["revPBE single point, 13 runs (14 atoms, spin-polarised): from 5 s (4×4×4 k-mesh, light settings) to 14 s (6×6×6 k-mesh) on 4 vCPUs (AMD EPYC), summing to 1.7 min.", "revPBE relaxation, 3 runs (14 atoms, 4×4×4 k-mesh, spin-polarised, 5 steps): 10 to 17 s each on 4 vCPUs (AMD EPYC), summing to 38 s.", "revPBE single point with band energies, 3 runs (14 atoms, 6×6×6 k-mesh, spin-polarised): from 17 s (bands at 14 k-points) to 23 s (bands at 33 k-points) on 4 vCPUs (AMD EPYC), summing to 59 s.", "Together these used 13 vCPU-minutes."]}}